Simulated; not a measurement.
{"film": "amorphous In–Ga–Zn oxide (In:Ga:Zn = 1:1:4)", "defect": "an oxygen vacancy", "method": "Plane-wave PAW DFT in VASP 6.6.1, with the potentials In_d, Ga_d_GW, Zn, O and H, at 450 eV, in a periodic amorphous cell of about 72 metal atoms, made self-consistent at the one k-point (¼, ¼, ¼). Each run begins with a rough one in PBEsol, which in a charged cell gives a BRMIX warning, as it starts from neutral atoms. Every run is a single point at a structure that r²SCAN relaxed in our DFT code, in a cell that a learned potential had quenched. A defect's structure is a minimum from a search about one site. It needn't be the lowest there, nor its charge the stable one. The cell has one defect for about 100 O, and a uniform background cancels any charge. Its O are matched to the perfect film's by the least movement, which also names any vacant site, and a distance from the defect is from the nearest of that site and its H. r²SCAN and LAK are meta-GGAs, and HSE06 is a screened hybrid. A shift is a core electron's binding energy, as XPS sees it, less its element's mean in the perfect cell. An initial-state shift has no hole, and is that of the depth of r²SCAN's 1s level, for the metals too. A shift with the hole comes from the cost in total energy of taking an electron from one atom's O 1s, In 3d, Ga 2p or Zn 2p shell and out of the cell, while the valence electrons relax, without spin, and the atoms and the other core electrons are held. That cost less the 1s level's depth is set against its mean over eight O, or two atoms of that metal, drawn at random from the perfect cell, and the difference is added to the initial-state shift. A defect's cell is aligned with the perfect one on the levels of the half of the atoms that lie furthest from the defect. The atoms described are any hydroxyl's O, the nearest metal to any H on metal and, where electrons are trapped, the nearby metal or pair of metals whose spheres gain most s electrons in r²SCAN. Beside an H, those must also match the metals that hold the electrons in our DFT code. If that leaves no O or no metal, the most changed one is added, which is that within 4 Å whose 1s level the defect moves most, up or down. In, Ga and Zn count as bonded to O within 2.65, 2.35 and 2.5 Å, and to H within 2.45, 2.2 and 2.25, and H to O within 1.3.", "film's_making": "The film is modelled by 6 cubic, periodic and stoichiometric cells of 156 atoms, with no surface and no hydrogen of their own. A learned potential cooled each from a melt, at 10 K/ps from 1,900 to 700 K, at no pressure. 2 more of this film's cells were dropped for beginning to crystallise. r²SCAN relaxed the cells to zero pressure, though a cube keeps a shear stress of about 1 GPa, and aged them: it put a vacancy (neutral, and +2) or a proton at each O, or a hydride beside each metal atom, relaxed, undid that and relaxed again, and kept any form that was over 0.04 eV lower with no O–O or metal–metal bond. A wider search can still find lower ones. A sputtered or ALD film isn't made so, and its structure may differ.", "known_errors": "An initial-state shift can have the wrong sign beside a defect: in our first 450 or so defects, r²SCAN's hole added 0.4 to 1.0 eV at a hydroxyl, and took 0.3 to 1.0 eV from a metal with trapped electrons, 0.2 ± 0.1 from a hydride's metal and 0.1 ± 0.2 from an O beside a vacancy. Beside a charged defect that was alone, with no free carriers, the shifts would be roughly 0.2 eV higher for each positive charge and lower for each negative one, which can be 100% of them, and that isn't added. The few drawn atoms leave the zero of the shifts with a hole unsure by about 0.04 eV, or 8% of a shift of 0.5 eV. In five defects' cells, a cutoff of 600 eV or four k-points moved r²SCAN's shifts by at most 0.01 eV, or 2% of their mean size. Between gases, such shifts were within about 5% of those of PySCF with all electrons, though each metal had only two or three gases. No larger cell was tried, and no second code has repeated a film.", "lab_check": "Against hydroxyls' measured O 1s shifts in eight crystalline hydroxides and oxyhydroxides, r²SCAN's were 14% (0.16 eV) off on average, mostly too small, which passes our bar of 25%. LAK's and HSE06's were 12% off. In amorphous InGaZnO₄, ZnGa₂O₄ and ZnAl₂O₄, seven separations of O 1s from a metal's line, less the same in that metal's own oxide, were 92% (0.23 eV) off in r²SCAN, which misses that bar, though the sources themselves scatter by 0.1 to 0.3 eV. The shifts of metal–metal bonds in GaSe and InSe had the right sign and were 33% too small, but are too few for a test. No shift at a vacancy or a hydride was checked.", "series": "XPS shifts: oxygen vacancies in amorphous In–Ga–Zn oxide (In:Ga:Zn = 1:1:4)", "cell": {"name": "cell 2, site 98", "atoms_with_no_defect": "In12 Ga12 Zn48 O84", "side_Å": 12.43, "film's_density_g/cm³": 5.7}, "charge": "0", "metals_about_the_vacant_site_in_the_perfect_film": "InGaZn2", "atoms_within_4_Å_of_the_defect_or_described_below,_by_their_numbers_in_this_cell,_xyz_in_Å": "the vacant site: 0.00 0.00 0.00; Ga 23: 0.87 -0.85 1.02; Zn 53: -0.99 0.91 1.07; In 1: 1.01 0.48 -2.13; Zn 52: -1.67 -1.17 -1.56; O 74: 1.12 -2.44 -0.26; O 91: -1.98 0.68 -1.88; O 107: 0.41 2.32 -1.62; O 97: 0.03 -1.32 -2.59; O 130: 1.20 0.20 2.67; O 89: -2.39 -0.47 2.03; O 80: 2.92 0.21 -1.26; O 104: -0.04 -2.36 2.15; O 105: -2.45 2.05 0.40; O 140: -2.11 -2.45 -0.14; Zn 31: -1.31 2.85 -0.99; O 81: 2.89 -1.10 1.21; Zn 63: 3.27 0.83 0.62; O 131: -0.40 2.45 2.37; Zn 24: -0.48 -3.40 0.44; Zn 41: 1.57 2.09 2.48; O 83: 2.56 2.60 0.91; Zn 48: 1.42 -2.65 -2.25; Ga 16: -3.40 -1.47 0.80; Ga 22: -1.43 -1.62 3.14; Zn 32: -3.62 1.29 -0.99", "atoms": [{"line": "O 1s of atom 130", "is": "the most changed O within 4 Å", "neighbours_(and_how_many_O_each_metal_has)": "Ga at 1.81 Å (4 O), Zn at 1.94 Å (4 O), Ga at 1.98 Å (4 O)", "from_the_defect_Å": 2.94, "in_the_perfect_film": "Ga at 1.83 Å (4 O), Ga at 1.94 Å (5 O), Zn at 1.96 Å (4 O)", "moved_from_there_Å": 0.17, "initial-state_shift_in_r²SCAN_eV": -0.35, "of_which_the_change_from_the_perfect_film_eV": -0.35, "shift_with_the_hole_eV": {"r²SCAN": -0.33, "LAK": -0.34, "HSE06": -0.33}}, {"line": "Ga 2p of atom 23", "is": "a metal with a share of the trapped electrons", "neighbours": "O at 1.98, 2.04, 2.06 and 2.09 Å; nearest metal Zn at 2.57 Å", "from_the_defect_Å": 1.59, "in_the_perfect_film": "O at 1.84, 1.94, 1.94, 1.98 and 2.01 Å; nearest metal Zn at 2.83 Å", "moved_from_there_Å": 0.28, "s_electrons_gained_in_r²SCAN": 0.12, "initial-state_shift_in_r²SCAN_eV": 0.32, "of_which_the_change_from_the_perfect_film_eV": 0.19, "shift_with_the_hole_eV": {"r²SCAN": -0.26, "LAK": -0.24, "HSE06": -0.29}}, {"line": "Zn 2p of atom 53", "is": "a metal with a share of the trapped electrons", "neighbours": "O at 1.96, 2.09 and 2.19 Å; nearest metal Ga at 2.57 Å", "from_the_defect_Å": 1.72, "in_the_perfect_film": "O at 1.93, 1.94, 2.01 and 2.12 Å; nearest metal Zn at 2.85 Å", "moved_from_there_Å": 0.22, "s_electrons_gained_in_r²SCAN": 0.06, "initial-state_shift_in_r²SCAN_eV": 0.93, "of_which_the_change_from_the_perfect_film_eV": 0.67, "shift_with_the_hole_eV": {"r²SCAN": 0.38, "LAK": 0.38, "HSE06": 0.34}}], "other_atoms_within_4_Å": {"columns": "the atom (and its neighbours), its distance from the defect in Å, its initial-state shift in r²SCAN, and the change in that from the perfect film, in eV", "rows": ["In 1 (4 O, was 5 O) 2.41 0.07 0.31", "Zn 52 (4 O, was 5 O) 2.57 0.11 0.29", "O 74 (GaZn3) 2.70 0.00 -0.04", "O 91 (Zn4) 2.82 -0.31 0.19", "O 107 (In2Zn) 2.86 -0.52 0.21", "O 97 (In2Zn2) 2.91 0.19 0.23", "O 89 (Ga2Zn2) 3.17 1.17 -0.13", "O 80 (InZn3) 3.19 0.03 0.07", "O 104 (Ga2Zn2) 3.19 0.81 -0.16", "O 105 (Zn4) 3.22 -0.17 0.07", "O 140 (GaZn3) 3.24 0.70 0.06", "Zn 31 (5 O) 3.29 -0.02 0.10", "O 81 (Ga2Zn2) 3.32 0.39 -0.17", "Zn 63 (4 O) 3.43 0.37 0.01", "O 131 (GaZn3) 3.43 0.36 -0.17", "Zn 24 (4 O) 3.47 0.29 -0.07", "Zn 41 (4 O) 3.61 -0.26 -0.15", "O 83 (Zn3) 3.76 -0.35 -0.06", "Zn 48 (4 O) 3.76 0.14 0.05", "Ga 16 (4 O) 3.79 0.37 -0.03", "Ga 22 (4 O) 3.81 0.43 -0.09", "Zn 32 (4 O) 3.97 -0.15 0.09"]}, "initial-state_shifts_in_r²SCAN_of_the_cell's_83_O": {"mean_change_from_the_perfect_film_of_the_13_within_4_Å_eV": -0.02, "greatest_eV": {"here": 1.17, "at_the_same_sites_in_the_perfect_film": 1.3}, "number_over_+0.8_eV": {"here": 3, "at_the_same_sites_in_the_perfect_film": 3}}, "mean_seconds_for_one_hole_on_16_vCPUs,_with_the_last_two_starting_from_r²SCAN's_orbitals": {"the start in PBEsol": 237, "r²SCAN": 331, "LAK": 428, "HSE06": 2739}, "run_times": ["r²SCAN ground state, with core levels and field gradients, in VASP, 2 runs (155 to 156 atoms): 507 to 633 s each on 16 vCPUs (AMD EPYC, Intel Xeon).", "single points with a core hole in r²SCAN, then LAK, then HSE06, in VASP, 3 runs (155 atoms): 3,447 to 3,883 s each on 16 vCPUs (AMD EPYC, Intel Xeon).", "LAK ground state, with core levels and field gradients, in VASP (155 atoms): 1,456 s on 16 vCPUs (AMD EPYC).", "HSE06 ground state, with core levels and field gradients, in VASP (155 atoms): 3,102 s on 16 vCPUs (Intel Xeon)."]}